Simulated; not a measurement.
{"formula": "Ba6Sb2AsBr3", "space_group": "C2/m", "property": "relaxed structure and formation energy", "method": {"name": "r²SCAN+rVV10", "program": "dft"}, "notes": ["A learned potential took the relaxation's first steps, and DFT finished it. No distortion of lower symmetry was looked for, except any that an order of spins or orbitals brings, so the crystal may be unstable against one.", "The values with spin–orbit coupling rest on a further run, with no atom moved. All the others leave it out.", "The hull is built from a list of measured and predicted phases of these elements, in the same method. Most of those were relaxed by a learned potential and then loosely by DFT, which in a few left the potential's cell as it was.", "A label such as Ba1 counts that element's sites, in the structure's order.", "The formation energy is relative to bcc Ba, rhombohedral Sb, grey As and solid Br₂.", "Our list of phases has no other structure of this formula, so none was compared.", "Without spin–orbit coupling, a narrow gap in r²SCAN+rVV10 of a compound of Sb, Te, Hg or Tl can be too wide as well as too narrow."], "structure": {"cell": {"a": 8.526, "b": 14.767, "c": 8.222, "beta": 110.25}, "sites": [["Ba", "4i", 0.245, 0, 0.7716], ["Ba", "8j", 0.2377, 0.1607, 0.2308], ["Sb", "4g", 0, 0.3331, 0], ["As", "2a", 0, 0, 0], ["Br", "2d", 0, 0.5, 0.5], ["Br", "4h", 0, 0.1668, 0.5]], "relaxed_in": "r²SCAN+rVV10", "before_relaxation": {"source": "a calculated one from the Alexandria database", "space_group": "C2/m", "cell": {"a": 8.578, "b": 14.866, "c": 8.497, "beta": 109.68}, "sites": [["Ba", "4i", 0.246, 0, 0.7763], ["Ba", "8j", 0.2355, 0.1602, 0.2257], ["Sb", "4g", 0, 0.3329, 0], ["As", "2a", 0, 0, 0], ["Br", "2d", 0, 0.5, 0.5], ["Br", "4h", 0, 0.165, 0.5]]}}, "values": {"formation_energy_eV_per_atom": -1.822, "energy_above_hull_meV_per_atom": 23, "cohesive_energy_eV_per_atom": 4.03, "band_gap_eV": 1.15, "gap_is_direct": false, "least_direct_gap_eV": 1.22, "density_g_per_cm3": 4.73, "volume_Å3_per_atom": 40.47, "magnetic_order": "none", "formation_energy_with_spin_orbit_eV_per_atom": -1.822, "band_gap_with_spin_orbit_eV": 1.06, "least_direct_gap_with_spin_orbit_eV": 1.17, "dimensions_of_bonding": 3, "is_polar": false, "nearest_neighbours_Å": {"Ba–As": 3.26, "Ba–Sb": 3.39, "Ba–Br": 3.48}, "neighbours": {"Ba1": "1 As at 3.26 Å, 2 Sb at 3.39 Å and 3 Br (2 at 3.49 and 1 at 3.62 Å) [BaAsBr₃, with angles of 88, 90 and 177°]", "Ba2": "1 As at 3.27 Å, 2 Sb at 3.39 and 3.40 Å and 3 Br (2 at 3.48 and 1 at 3.60 Å) [BaAsBr₃, with angles of 88, 90 and 178°]", "Sb": "6 Ba (4 at 3.39 and 2 at 3.40 Å) [octahedron, angles 83 to 95°]", "As": "6 Ba (2 at 3.26 and 4 at 3.27 Å) [AsBa₆ octahedron, angles 87 to 93°]", "Br1": "6 Ba (4 at 3.48 and 2 at 3.62 Å) [BrBa₆ octahedron, angles 86 to 94°]", "Br2": "6 Ba (2 at 3.48, 2 at 3.49 and 2 at 3.60 Å) [BrBa₆ octahedron, angles 86 to 92°]"}, "lowest_mixture_of_other_formulas": [{"formula": "Ba5Sb3Br", "space_group": "P6_3/mcm", "share_of_atoms": 0.5, "formation_energy_eV_per_atom": -1.577, "structure_is_by_analogy": true}, {"formula": "Ba2AsBr", "space_group": "R-3m", "share_of_atoms": 0.333, "formation_energy_eV_per_atom": -1.892, "structure_is_from": "OQMD"}, {"formula": "BaBr2", "space_group": "Pnma", "share_of_atoms": 0.167, "formation_energy_eV_per_atom": -2.556, "structure_is_from": "the Materials Project"}], "energy_above_that_mixture_meV_per_atom": 23}, "notes_on_the_results": {"notes": ["Through its 1 As and 3 Br, each Ba shares edges with 5 Ba, and corners with 10 Ba (Ba–As/Br–Ba 87 to 180°). That count leaves out Sb.", "No moments survive from a start with parallel spins.", "The band gap is indirect, from a point near k = (0.69, 0, −0.33) to the zone-boundary point k = (0.5, 0.5, −0.5). The least direct gap lies at the zone-boundary point k = (0, 1, 0). Here k is in the reciprocal axes of the conventional cell."], "on_the_method": {"known_error": "On compounds with a large volume per atom in our tests, it missed measured formation enthalpies by 0.06 eV per atom and volumes by 1.7% on average. Its competing phases and elements may have used any of our builds. Put on one zero, their energies agreed within 0.13 meV per atom in nine of ten, but about one magnetic run in fifty ended in another state."}}, "run_times": {"relaxation_and_ground_state": ["The learned potential PET-MAD, first guess at the structure, which DFT may not use (12 atoms): 9 s on 4 vCPUs (AMD EPYC).", "r²SCAN+rVV10 single point, 2 runs (12 atoms): 14 s (18 k-points) and 28 s (3×3×3 k-mesh, spin-polarised) on 4 vCPUs (Intel Xeon).", "r²SCAN+rVV10 relaxation, 2 runs (12 atoms): 6 s (100 k-points, 2 steps) and 14 s (3×3×3 k-mesh, 6 steps) on 16 vCPUs.", "r²SCAN+rVV10 single point with band energies, 4 runs (12 atoms, 3×3×3 k-mesh): from 6 s (bands at 17 k-points) to 39 s (bands at 76 k-points) on 16 vCPUs, summing to 70 s.", "r²SCAN+rVV10+SOC single point with band energies (12 atoms, 18 k-points, bands at 11 k-points): 23 s on 16 vCPUs (Intel Xeon).", "Together these used 34 vCPU-minutes."]}}